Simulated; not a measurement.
{"formula": "Y5BiSe5", "space_group": "C2/m", "property": "Bader charges", "method": {"name": "r²SCAN+rVV10, with Bader's analysis of the density", "program": "our DFT code", "known_error": "In our tests on over 100 crystals, our DFT code's and VASP's mean charges of an element differed by 0.01 e in the median, and by about 0.3 e at most, in perchlorates, where our DFT code's match a calculation with all the electrons."}, "notes": ["Sites are numbered by element in the order of the structure's list, and are given only where an element's atoms differ by 0.05 e or more.", "A Bader charge is not an oxidation state: in a salt it's usually smaller, and in an alloy it also counts how the atoms share the space.", "Our own script averages the atoms' charges, and gives any maximum of the density on a bond between two like atoms of a non-metal or metalloid to those atoms.", "Electrons between the atoms, as in an electride, count as an atom's unless the density has a maximum there.", "The values leave out spin–orbit coupling."], "values": {"mean_charges_e": {"Y": 1.8, "Bi": -1.77, "Se": -1.45}, "charges_of_unlike_sites_e": {"Y1": 1.75, "Y2": 1.8, "Y3": 1.83, "Se1": -1.38, "Se2": -1.47, "Se3": -1.45}, "mean_basin_volumes_Å3": {"Y": 16.0, "Bi": 39.7, "Se": 35.6}}, "structure": {"cell": {"a": 12.967, "b": 5.857, "c": 8.262, "beta": 108.21}, "sites": [["Y", "2a", 0, 0, 0], ["Y", "4i", 0.3302, 0, 0.6531], ["Y", "4i", 0.3326, 0, 0.181], ["Bi", "2b", 0, 0.5, 0], ["Se", "2d", 0, 0.5, 0.5], ["Se", "4i", 0.1627, 0, 0.3352], ["Se", "4i", 0.1711, 0, 0.8384]], "relaxed_in": "r²SCAN+rVV10", "starting_structure": "a calculated one from the Alexandria database"}, "ground_state": {"method": "r²SCAN+rVV10", "program": "our DFT code", "energy_above_hull_meV_per_atom": 53, "magnetic_order": "none"}, "run_times": {"this_property": ["Our DFT code, r²SCAN+rVV10 single point with Bader charges (11 atoms, 288 k-points): 21 s on 16 vCPUs (AMD EPYC)."]}}